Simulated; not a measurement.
{"title": "Selective deposition: binding and first reactions of PhSH [benzenethiol] on bare TiN(100)", "notation": "A star marks what is bound to the surface.", "series": [{"series": "Selective deposition: PhSH [benzenethiol] on each surface", "what_changes": "the surface"}, {"series": "Selective deposition: each inhibitor on bare TiN(100)", "what_changes": "the inhibitor"}], "method": {"slab": "The slab was cut from the bulk crystal, with 4 atomic layers. The lowest 2 are held at the bulk's places. For this record DFT relaxed all but the 52 held atoms of the slab's 104 (Ti₅₂N₅₂), in a periodic cell of 10.77 by 10.77 Å at 90° (1.16 nm²) that is 27.5 Å high.", "dft": "Plane-wave PAW DFT, with a cutoff of 510 eV (around which the plane waves fade out), a 3×3 mesh of k-points centred on Γ, Gaussian smearing of 0.2 eV and a dipole correction. Each gas is one molecule in a box, at the same cutoff. Structures were converged on r²SCAN+rVV10's own forces, to 0.03 eV/Å unless a doubt says otherwise, by our optimiser, in which a learned potential only chooses the next point. Each energy is then a single point with a search for lower electronic states, magnetic ones included. The values in optB88-vdW, rev-vdW-DF2 and RPBE are such single points on r²SCAN+rVV10's structures, and not those methods' own minima or saddles. RPBE has no dispersion term, so can put a state that dispersion binds, as it does a large adsorbed molecule, far too high.", "search_for_poses": "Poses of the whole molecule were proposed by the learned potential PET-MAD-S 1.6.0 and another learned potential, from 240 starts and by brief heating. DFT relaxed 6 of the lowest. The bound state is the lowest that stayed whole, of those and of the reactions' own starts, and a lower one may exist.", "search_for_reactions": "The sorts of reaction were chosen by rule, from the molecule's groups and the face's sites. Each was searched with the potential PET-MAD (PET-MAD-S 1.6, learned from r²SCAN without spin), with D3(BJ) added, from many docked starts at a few sites of each kind and from the lowest poses, by climbing from half-made bonds and by driving them. DFT followed the likeliest paths of the likeliest sorts, going by their tops and by how firmly their products are held. A product is its own path's, and a lower one may lie at another site. A saddle has a negative curvature in DFT, and was followed down on both sides. No barrier was searched for between the gas, the bound state and a path's own start. A lower path, or another reaction altogether, may exist.", "warnings": "The optimiser's points go through the program's interface for dynamics, which can warn of a trajectory's energy whenever the search jumps to an unrelated structure. A real change of electronic state at a given structure shows against its single point, and is then listed as a doubt.", "states": "All of these are r²SCAN+rVV10's, unless a key names another method. An atom's number is its place in the cell, and a bonded neighbour is any atom within about 1.3 times the sum of the covalent radii, which at a saddle can be a mere contact. Energies count from the surface before the step, with any arriving gas far away. An imaginary wavenumber is from DFT's curvature along a direction that the optimiser's model gave, so its size is a lower limit. Atoms' moments are Hirshfeld's. Where a molecule has no bound empty level, its LUMO is a state of its box. A d band's centre is taken from 10 eV below the Fermi level to 5 eV above. The dipole is the whole cell's, and is positive where its positive end is on top. Lists of vibrations hold the other atoms still, and so can give a smaller imaginary one. Positions are those of the molecule and the atoms that hold it, with the vacuum along +z."}, "known_errors": ["This method's transition states missed our check against measurements: r²SCAN+rVV10 put 18 of 19, mostly of small molecules on silicon and metals, lower against the gas than experiments do, and was off by 0.38 eV on average (76% of their mean size, or 3.7 decades in a rate at 250 °C), and rev-vdW-DF2 by 0.30 eV (59%). A second check judged r²SCAN+rVV10's mean errors by pass marks that we fixed beforehand. Its measurements are mostly of small molecules, and its desorptions mostly of weakly bound ones, near 200 K. The 55 free-energy barriers to desorption from metals were 22% off, mostly too high, which passes, but is no better than guessing one value for all (rev-vdW-DF2 was 30% off, mostly too low, and misses). Without Au and Ag r²SCAN+rVV10's error is 32%, which would miss. The 31 on bare oxides and graphite were 18% off, which passes (rev-vdW-DF2 was 29% off, and misses). The 20 prefactors of desorption were 1.5 decades off, mostly too high, which only just passes, but is no better than guessing one value for all. The 16 free-energy barriers to a first reaction on metals were 26% off, mostly too low, which misses (rev-vdW-DF2 was 26% off, mostly too low, and misses). The 14 free-energy barriers to a layer's decomposition on metals were 51% off, mostly too high, which misses, and is no better than guessing one value for all (rev-vdW-DF2 was 50% off, and misses). The worst was four times too high, in a perfect layer that left its fragments no free site, and 3 more layers gave no value. The 10 chances that a precursor reacts at a collision were 4.2 decades off, too high in 8, which misses, and is no better than guessing one value for all (rev-vdW-DF2 was 4.0 decades off, too high in 8, and misses). About half of those references are our estimates from the dose that saturates a face, whereas the calculation is for its best site. The 12 chances that H₂ or CH₄ reacts at a collision with a metal were 1.6 decades off, too high in 12, which passes (rev-vdW-DF2 was 1.0 decades off, too high in 10, and passes). The 43 full layers' densities were 27% off, which misses. On metals the outcome was right for 42 of 43 molecules that react on heating, and 18 of 27 that leave whole, which misses. Another 5 of its slowest cases hadn't ended. No rate was checked for a precursor of Mo, Ru or Hf, on a native oxide, or for any precursor on a layer.", "In r²SCAN+rVV10, 39 bound states moved by 0.02 eV on average (1% of the binding), and by 0.2 eV at most. The tops of 34 fastest reactions moved by 0.11 eV (11% of the barrier): four were lower by 0.1 to 0.5 eV, and three were higher, the worst by 0.8 and 1.2 eV. Once a slower reaction's top fell by 0.5 eV, which made it the fastest. Both searches share their potentials and their rules for sites, so they can miss the same path.", "Outside the rates, energies are electronic ones, extrapolated to no smearing, with no zero-point, thermal or entropy terms and no spin–orbit coupling. They hold for this slab and coverage, and the slab's size wasn't varied for this case.", "The face is one ideal slab, without steps, defects or impurities other than any that its description names, and it carries one such molecule in each cell.", "These are calculated steps on ideal slabs, and no forecast of whether or where a film grows, even where the methods agree. A rule that we built on such steps called 22 of 50 published cases of selective deposition rightly (44%), where always saying “no selectivity” gets 25."], "binding": {"value": {"quantity": "adsorption energy, which is negative where it binds. With its sign turned it's the barrier to desorption, if none lies in the way of adsorption", "eV": {"r²SCAN+rVV10": -1.2, "optB88-vdW": -1.18, "rev-vdW-DF2": -1.03, "RPBE": 0.31}, "agreement": "The slab's 3 methods with dispersion agree on the sign, and span 0.17 eV, or 14% of r²SCAN+rVV10's value. RPBE, without dispersion, has the opposite sign to r²SCAN+rVV10."}, "relaxed_poses_above_the_lowest_in_r²SCAN+rVV10_eV": "0.00, 0.00, 0.01, 0.01, 0.26, 0.28. These are the relaxations' own energies, before any search for a lower magnetic state.", "held_by": "1 bond between its S and the face's Ti", "shortest_distances_Å": {"its S to the face's Ti": 2.71}, "states": {"the surface alone": {"bonded_neighbours_Å": {"Ti79": "N66 2.00, N104 2.12, N101 2.12, N92 2.12, N102 2.12", "Ti80": "N67 2.00, N92 2.12, N102 2.12, N93 2.12, N94 2.12"}, "bader_charges_e": {"Ti79": 1.84, "Ti80": 1.84}, "work_function_eV": 2.79, "d_band_centres_from_the_fermi_level_eV": {"Ti79": 0.6, "Ti80": 0.6}, "dipole_e_Å": -0.14}, "the free molecule": {"bonded_neighbours_Å": {"S105": "H112 1.34, C106 1.76", "C111": "H117 1.08, C110 1.39, C106 1.40"}, "bader_charges_e": {"S105": 0.1, "C111": 0.0}, "homo_lumo_gap_eV": {"r²SCAN+rVV10": 4.36}}, "the bound molecule": {"bonded_neighbours_Å": {"Ti79": "N66 2.06, N102 2.12, N104 2.13, N101 2.13, N92 2.13, S105 2.71", "Ti80": "N67 2.02, N94 2.11, N93 2.12, N102 2.13, N92 2.13", "S105": "H112 1.35, C106 1.77, Ti79 2.71", "C111": "H117 1.08, C110 1.40, C106 1.40"}, "bader_charges_e": {"Ti79": 1.84, "Ti80": 1.84, "S105": 0.04, "C111": -0.05, "sum over the atoms from the gas": -0.1}, "work_function_eV": 2.53, "dipole_e_Å": 0.02}}, "vibrations": {"method": "r²SCAN+rVV10, harmonic, with imaginary wavenumbers written as negative", "moving_atoms": "C6H6S", "zero_point_energy_less_the_reactants_eV": 0.02, "wavenumbers_per_cm": [3175, 3166, 3161, 3150, 3146, 2618, 1585, 1582, 1496, 1460, 1359, 1331, 1190, 1174, 1104, 1092, 1038, 1010, 986, 952, 908, 886, 827, 735, 704, 697, 622, 474, 411, 406, 369, 275, 217, 135, 97, 83, 50, 42, 28]}, "positions_Å": "N66 9.11 8.29 10.24; N67 10.77 10.77 10.24; Ti79 9.11 8.29 12.30; Ti80 10.78 10.78 12.26; N92 11.20 8.70 12.39; N93 12.85 11.19 12.39; N94 10.36 12.85 12.36; N101 7.03 7.87 12.39; N102 8.69 10.36 12.34; N104 9.53 6.20 12.39; S105 9.14 8.45 15.00; C106 9.46 10.17 15.25; C107 8.43 11.11 15.38; C108 8.74 12.45 15.53; C109 10.07 12.88 15.54; C110 11.09 11.94 15.39; C111 10.79 10.59 15.23; H112 7.81 8.50 15.22; H113 7.39 10.79 15.37; H114 7.94 13.18 15.63; H115 10.31 13.93 15.66; H116 12.13 12.25 15.39; H117 11.59 9.86 15.14"}, "reactions": [{"sort": "scission of its S–H bond on the face's metal atoms", "equation": "PhSH → SPh* + H*, by S–H scission, on the face's metal atoms", "reacting_bonds": {"where_the_path's_search_began": "over one Ti atom", "bonds_to_break": ["S105–H112"], "pairs_that_the_search_drew_together": ["H112–Ti79", "S105–Ti79"]}, "outcome": "One saddle was found on the path. The product has a lower form, which a learned potential found and DFT relaxed, and the way to it wasn't calculated. The reaction energy is that form's.", "doubts": ["Some of these results are doubtful; see the notes after them."], "values": [{"quantity": "barrier, from the bound molecule to the highest saddle", "eV": {"r²SCAN+rVV10": 0.32, "optB88-vdW": 0.39, "rev-vdW-DF2": 0.39, "RPBE": 0.53}, "agreement": "The slab's 3 methods with dispersion span 0.07 eV, or 22% of r²SCAN+rVV10's value."}, {"quantity": "energy of the highest saddle, from the reactants apart", "eV": {"r²SCAN+rVV10": -0.88, "optB88-vdW": -0.79, "rev-vdW-DF2": -0.64, "RPBE": 0.85}, "agreement": "The slab's 3 methods with dispersion agree on the sign, and span 0.24 eV, or 27% of r²SCAN+rVV10's value. RPBE, without dispersion, has the opposite sign to r²SCAN+rVV10."}, {"quantity": "reaction energy with all the products on the surface, from the reactants apart", "eV": {"r²SCAN+rVV10": -2.08, "optB88-vdW": -1.89, "rev-vdW-DF2": -1.65, "RPBE": -0.16}, "agreement": "The slab's 3 methods with dispersion agree on the sign, and span 0.43 eV, or 21% of r²SCAN+rVV10's value. RPBE, without dispersion, has the same sign as r²SCAN+rVV10."}], "states": [{"state": "the path's start", "is": "a minimum", "energy_eV": -1.2, "lengths_Å": {"S105–H112": 1.35, "H112–Ti79": 3.23, "S105–Ti79": 2.7}, "bonded_neighbours_Å": {"Ti79": "N66 2.06, N92 2.12, N104 2.13, N101 2.13, N102 2.13, S105 2.70", "S105": "H112 1.35, C106 1.77, Ti79 2.70", "H112": "S105 1.35"}, "bader_charges_e": {"Ti79": 1.84, "S105": 0.04, "H112": -0.01, "sum over the atoms from the gas": -0.09}, "work_function_eV": 2.52, "dipole_e_Å": 0.03}, {"state": "the saddle", "is": "a saddle", "energy_eV": -0.88, "lengths_Å": {"S105–H112": 1.7, "H112–Ti79": 2.83, "S105–Ti79": 2.63}, "imaginary_wavenumber_per_cm": 980, "bonded_neighbours_Å": {"Ti79": "N66 2.09, N102 2.11, N101 2.11, N92 2.14, N104 2.15, S105 2.63", "S105": "H112 1.70, C106 1.75, Ti79 2.63", "H112": "S105 1.70, Ti83 2.02"}, "bader_charges_e": {"Ti79": 1.88, "S105": -0.19, "H112": -0.17, "sum over the atoms from the gas": -0.59}, "moments_muB": {"cell": 0.63, "Ti79": 0.01, "S105": 0.23, "H112": 0.14}, "work_function_eV": 3.18, "dipole_e_Å": -0.4, "other_bonds_since_the_reactants": "Ti83–H112 formed"}, {"state": "the path's end", "is": "a minimum", "energy_eV": -1.74, "lengths_Å": {"S105–H112": 3.45, "H112–Ti79": 3.63, "S105–Ti79": 2.47}, "bonded_neighbours_Å": {"Ti79": "N92 2.11, N101 2.13, N104 2.13, N102 2.14, N66 2.18, S105 2.47", "S105": "C106 1.76, Ti79 2.47", "H112": "Ti83 1.75"}, "bader_charges_e": {"Ti79": 1.92, "S105": -0.41, "H112": -0.5, "sum over the atoms from the gas": -1.15}, "work_function_eV": 3.78, "dipole_e_Å": -0.8, "other_bonds_since_the_reactants": "Ti83–H112 formed"}, {"state": "the settled product", "bonded_neighbours_Å": {"Ti79": "N66 2.08, N101 2.12, N104 2.13, N102 2.13, N92 2.14, S105 2.73", "S105": "C106 1.75, Ti89 2.70, Ti79 2.73", "H112": "Ti83 1.76"}, "bader_charges_e": {"Ti79": 1.88, "S105": -0.41, "H112": -0.53}, "work_function_eV": 3.63, "dipole_e_Å": -0.7}], "vibrations_at_its_top": {"method": "r²SCAN+rVV10, harmonic, with imaginary wavenumbers written as negative", "moving_atoms": "C6H6STi", "zero_point_energy_less_the_reactants_eV": -0.12, "wavenumbers_per_cm": [3178, 3171, 3163, 3150, 3142, 1581, 1572, 1486, 1449, 1354, 1310, 1188, 1173, 1098, 1078, 1039, 1005, 983, 958, 882, 835, 798, 738, 709, 706, 701, 622, 488, 424, 414, 312, 291, 256, 247, 231, 165, 126, 103, 96, 56, 48, -966]}, "positions_Å": {"the saddle": "N66 9.12 8.28 10.26; Ti79 9.11 8.30 12.35; Ti83 11.63 6.60 12.33; N92 11.20 8.72 12.28; N101 7.04 7.87 12.39; N102 8.69 10.37 12.38; N104 9.51 6.19 12.34; S105 9.75 8.09 14.89; C106 10.95 9.35 15.07; C107 10.59 10.70 15.03; C108 11.54 11.70 15.27; C109 12.86 11.37 15.53; C110 13.24 10.03 15.53; C111 12.30 9.02 15.30; H112 10.89 7.06 14.16; H113 9.54 10.96 14.90; H114 11.22 12.74 15.28; H115 13.59 12.14 15.74; H116 14.27 9.75 15.74; H117 12.59 7.98 15.35", "the settled product": "N66 9.11 8.29 10.27; Ti79 9.08 8.30 12.35; Ti83 11.58 6.64 12.48; Ti89 6.65 9.92 12.35; N92 11.18 8.71 12.38; N101 7.01 7.83 12.31; N102 8.73 10.40 12.21; N104 9.51 6.22 12.38; S105 7.92 9.24 14.63; C106 8.90 10.65 14.97; C107 8.32 11.93 15.08; C108 9.11 13.05 15.35; C109 10.49 12.93 15.49; C110 11.08 11.68 15.34; C111 10.30 10.55 15.07; H112 11.62 6.62 14.23; H113 7.24 12.02 15.03; H114 8.63 14.02 15.47; H115 11.09 13.80 15.72; H116 12.15 11.56 15.46; H117 10.76 9.57 15.02"}, "notes_on_the_results": {"doubts": ["The single point of the saddle has a force of 0.25 eV/Å, where the run that made its structure had 0.01. That run had no spin, and the single point has moments."]}}, {"sort": "scission of its S–H bond at the face's N", "equation": "PhSH → SPh* + H*, by S–H scission, with the H going to the face's N", "reacting_bonds": {"where_the_path's_search_began": "with the molecule's H brought to an N atom bonded to five Ti, and its S to a Ti atom bonded to five N", "bonds_to_form": ["H112–N100"], "bonds_to_break": ["S105–H112"], "pairs_that_the_search_drew_together": ["S105–Ti90"]}, "outcome": "One saddle was found on the path.", "values": [{"quantity": "barrier, from the bound molecule to the highest saddle", "eV": {"r²SCAN+rVV10": 0.15, "optB88-vdW": 0.21, "rev-vdW-DF2": 0.18, "RPBE": 0.2}, "agreement": "The slab's 3 methods with dispersion span 0.06 eV, or 40% of r²SCAN+rVV10's value."}, {"quantity": "energy of the highest saddle, from the reactants apart", "eV": {"r²SCAN+rVV10": -1.05, "optB88-vdW": -0.97, "rev-vdW-DF2": -0.85, "RPBE": 0.51}, "agreement": "The slab's 3 methods with dispersion agree on the sign, and span 0.20 eV, or 19% of r²SCAN+rVV10's value. RPBE, without dispersion, has the opposite sign to r²SCAN+rVV10."}, {"quantity": "reaction energy with all the products on the surface, from the reactants apart", "eV": {"r²SCAN+rVV10": -1.52, "optB88-vdW": -1.37, "rev-vdW-DF2": -1.23, "RPBE": 0.19}, "agreement": "The slab's 3 methods with dispersion agree on the sign, and span 0.29 eV, or 19% of r²SCAN+rVV10's value. RPBE, without dispersion, has the opposite sign to r²SCAN+rVV10."}], "states": [{"state": "the saddle", "is": "a saddle", "energy_eV": -1.05, "lengths_Å": {"H112–N100": 1.56, "S105–H112": 1.5, "S105–Ti90": 2.74}, "angles_deg": {"S105–H112–N100": 158}, "imaginary_wavenumber_per_cm": 490, "bonded_neighbours_Å": {"Ti90": "N77 2.06, N98 2.07, N99 2.11, N103 2.14, N100 2.20, S105 2.74", "N100": "Ti88 2.13, Ti91 2.16, Ti87 2.17, Ti65 2.18, Ti90 2.20", "S105": "H112 1.50, C106 1.77, Ti90 2.74", "H112": "S105 1.50"}, "bader_charges_e": {"Ti90": 1.85, "N100": -1.75, "S105": -0.26, "H112": 0.23, "sum over the atoms from the gas": -0.19}, "work_function_eV": 2.93, "dipole_e_Å": -0.24}, {"state": "the path's end", "is": "a minimum", "energy_eV": -1.52, "lengths_Å": {"H112–N100": 1.04, "S105–H112": 2.24, "S105–Ti90": 2.58}, "bonded_neighbours_Å": {"Ti90": "N98 2.00, N99 2.10, N77 2.11, N103 2.15, N100 2.31, S105 2.58", "N100": "H112 1.04, Ti88 2.16, Ti87 2.22, Ti91 2.22, Ti65 2.22, Ti90 2.31", "S105": "C106 1.76, Ti90 2.58", "H112": "N100 1.04"}, "bader_charges_e": {"Ti90": 1.88, "N100": -1.72, "S105": -0.45, "H112": 0.39, "sum over the atoms from the gas": -0.32}, "work_function_eV": 3.34, "dipole_e_Å": -0.51}]}, {"sort": "scission of its C–S bond", "equation": "PhSH → SH* + C₆H₅*", "reacting_bonds": {"where_the_path's_search_began": "with the molecule's C brought to a Ti atom bonded to five N, and its S to a Ti atom bonded to five N", "bonds_to_break": ["C106–S105"], "pairs_that_the_search_drew_together": ["C106–Ti80", "S105–Ti79"]}, "outcome": "One saddle was found on the path.", "values": [{"quantity": "barrier, from the bound molecule to the highest saddle", "eV": {"r²SCAN+rVV10": 0.69, "optB88-vdW": 0.74, "rev-vdW-DF2": 0.79, "RPBE": 0.91}, "agreement": "The slab's 3 methods with dispersion span 0.10 eV, or 14% of r²SCAN+rVV10's value."}, {"quantity": "energy of the highest saddle, from the reactants apart", "eV": {"r²SCAN+rVV10": -0.51, "optB88-vdW": -0.44, "rev-vdW-DF2": -0.24, "RPBE": 1.22}, "agreement": "The slab's 3 methods with dispersion agree on the sign, and span 0.27 eV, or 53% of r²SCAN+rVV10's value. RPBE, without dispersion, has the opposite sign to r²SCAN+rVV10."}, {"quantity": "reaction energy with all the products on the surface, from the reactants apart", "eV": {"r²SCAN+rVV10": -1.65, "optB88-vdW": -1.45, "rev-vdW-DF2": -1.18, "RPBE": 0.04}, "agreement": "The slab's 3 methods with dispersion agree on the sign, and span 0.47 eV, or 28% of r²SCAN+rVV10's value. RPBE, without dispersion, has the opposite sign to r²SCAN+rVV10."}], "states": [{"state": "the saddle", "is": "a saddle", "energy_eV": -0.51, "lengths_Å": {"C106–S105": 2.26, "C106–Ti80": 2.17, "S105–Ti79": 2.58}, "imaginary_wavenumber_per_cm": 228, "bonded_neighbours_Å": {"Ti79": "N104 2.11, N101 2.12, N66 2.12, N92 2.12, N102 2.15, S105 2.58", "Ti80": "N93 2.10, N94 2.15, N102 2.15, N92 2.16, N67 2.20, C106 2.17, C107 2.62", "S105": "H112 1.35, C106 2.26, Ti79 2.58", "C106": "C107 1.43, C111 1.44, Ti80 2.17, S105 2.26"}, "bader_charges_e": {"Ti79": 1.9, "Ti80": 1.88, "S105": -0.3, "C106": -0.23, "sum over the atoms from the gas": -0.88}, "work_function_eV": 3.34, "dipole_e_Å": -0.51, "other_bonds_since_the_reactants": "Ti80–C107 and Ti84–C111 formed"}, {"state": "the path's end", "is": "a minimum", "energy_eV": -1.65, "lengths_Å": {"C106–S105": 3.7, "C106–Ti80": 2.21, "S105–Ti79": 2.43}, "bonded_neighbours_Å": {"Ti79": "N92 2.12, N104 2.13, N102 2.13, N101 2.14, N66 2.22, S105 2.43", "Ti80": "N102 2.08, N94 2.12, N92 2.12, N67 2.18, N93 2.20, C106 2.21", "S105": "H112 1.35, Ti79 2.43", "C106": "C107 1.41, C111 1.41, Ti80 2.21"}, "bader_charges_e": {"Ti79": 1.93, "Ti80": 1.94, "S105": -0.51, "C106": -0.3, "sum over the atoms from the gas": -1.2}, "work_function_eV": 3.82, "dipole_e_Å": -0.82}]}], "other_sorts_that_were_searched": [{"sort": "scission of one of its C–H bonds on the face's metal atoms", "equation": "PhSH → C₆H₅S* + H*, by C–H scission, on the face's metal atoms", "outcome": "The potential ranked it behind those above, so DFT didn't follow it."}, {"sort": "scission of one of its C–H bonds at the face's N", "equation": "PhSH → C₆H₅S* + H*, by C–H scission, with the H going to the face's N", "outcome": "The potential ranked it behind those above, so DFT didn't follow it."}], "rates": {"about": "Rates are by transition-state theory, from each named method's energies on r²SCAN+rVV10's structures, with a value for each temperature. The spread is the range of the methods' logarithms. rev-vdW-DF2 and optB88-vdW are close kin, so their agreement shows little. Gases are ideal, with their translation, rigid rotation, symmetry number and spin. Calculated vibrations are r²SCAN+rVV10's harmonic ones, of the whole molecule and of the surface's light atoms that it engages. A small imaginary one counts as real, and any under 50 cm⁻¹ is raised to that. Estimated vibrations come from a rule of ours, which turns a gas's rigid motions into soft vibrations and is fitted to calculated ones, so their prefactors are only typical ones. On 919 calculated states, most of them outside that fit, it misses the free energy's thermal part by 12% on average (about 13-fold in a rate at 280 °C), and by far more with bulky ligands, so it's shifted to match a like calculated state where there is one. Every site is taken to cover 0.2 nm², to match the calculated one, to ignore its neighbours and to trap each molecule that strikes it while it's empty. Desorption follows from that by detailed balance. “At once” marks a constant over kT/h, about 10¹³ s⁻¹, where this theory fails and no spread is given. A reaction's rate is how fast an unreacted site is converted for good, if that were its only reaction. A product can fall back until its by-product leaves, or until a further step uses it up, which is assumed to take a second. Only the time that a site spends unreacted is counted, so a rate can exceed that step's. An H atom that splits off an arriving molecule on a metal is assumed not to return. The rate includes the wait for a molecule, so it can't exceed the collisions, and methods that all reach that limit may still differ on the barrier. Tunnelling, other conformers and a weakly bound molecule's free gliding are left out, so the spread isn't the whole error. These are single steps on an ideal face, and not rates of growth.", "celsius": [150, 250, 350, 450], "gas_pressure_Pa": 10, "log10_collisions_with_a_site_per_second": [4.4, 4.3, 4.3, 4.3], "the_whole_molecule": {"vibrations": "calculated", "entropy_of_adsorption_J_per_mol_K_at_250_C_and_1_bar": -178, "desorption": {"log10_prefactor_per_second_at_250_C": 17.4, "arrhenius_activation_energy_eV_at_250_C": {"r²SCAN+rVV10": 1.11, "rev-vdW-DF2": 0.93, "optB88-vdW": 1.09}, "log10_rate_constant_per_second": {"r²SCAN+rVV10": [4.2, 6.8, 8.5, 9.7], "rev-vdW-DF2": [6.3, 8.4, 9.9, 10.9], "optB88-vdW": [4.5, 7.0, 8.6, 9.8], "spread": [2.1, 1.6, 1.4, 1.2]}}, "log10_share_of_sites_taken_if_it_did_not_react": {"r²SCAN+rVV10": [-0.2, -2.4, -4.2, -5.4], "rev-vdW-DF2": [-1.9, -4.1, -5.6, -6.6], "optB88-vdW": [-0.3, -2.6, -4.3, -5.5], "spread": [1.7, 1.7, 1.4, 1.2]}}, "reactions": [{"equation": "PhSH → SPh* + H*, by S–H scission, on the face's metal atoms", "note": "By r²SCAN+rVV10 at 350 °C its H could return within a second, so its rate holds only if that H is carried off.", "vibrations": "calculated and estimated", "over_its_transition_state_from_the_bound_molecule": {"log10_prefactor_per_second_at_250_C": 12.6, "arrhenius_activation_energy_eV_at_250_C": {"r²SCAN+rVV10": 0.21, "rev-vdW-DF2": 0.28, "optB88-vdW": 0.27}, "log10_rate_constant_per_second": {"r²SCAN+rVV10": [10.1, 10.6, 10.9, 11.2], "rev-vdW-DF2": [9.3, 9.9, 10.4, 10.7], "optB88-vdW": [9.3, 10.0, 10.4, 10.7], "spread": [0.8, 0.7, 0.5, 0.5]}}, "log10_reverse_rate_constant_per_second": {"r²SCAN+rVV10": [0.1, 2.6, 4.3, 5.5], "rev-vdW-DF2": [2.3, 4.4, 5.8, 6.9], "optB88-vdW": [1.3, 3.6, 5.1, 6.2], "spread": [2.2, 1.8, 1.5, 1.4]}, "log10_chance_that_a_colliding_molecule_reacts_before_it_leaves": {"r²SCAN+rVV10": [0.0, 0.0, 0.0, 0.0], "rev-vdW-DF2": [0.0, 0.0, -0.1, -0.4], "optB88-vdW": [0.0, 0.0, 0.0, -0.1], "spread": [0.0, 0.0, 0.1, 0.4]}}, {"equation": "PhSH → SPh* + H*, by S–H scission, with the H going to the face's N", "note": "By r²SCAN+rVV10 at 150 °C its product mostly falls back, so its rate rests on the assumed further step, and would be higher if that is quicker.", "vibrations": "calculated", "over_its_transition_state_from_the_bound_molecule": {"log10_prefactor_per_second_at_250_C": 12.4, "log10_rate_constant_per_second": {"r²SCAN+rVV10": [11.5, 11.7, 11.8, 11.9], "rev-vdW-DF2": [11.2, 11.4, 11.6, 11.7], "optB88-vdW": [10.8, 11.1, 11.3, 11.5], "spread": [0.7, 0.6, 0.5, 0.4]}}}, {"equation": "PhSH → SH* + C₆H₅*", "note": "By r²SCAN+rVV10 at 250 °C its product mostly falls back, so its rate rests on the assumed further step, and would be higher if that is quicker, as when its parts move apart on the metal or one of them desorbs.", "vibrations": "calculated and estimated", "over_its_transition_state_from_the_bound_molecule": {"log10_prefactor_per_second_at_250_C": 12.4, "log10_rate_constant_per_second": {"r²SCAN+rVV10": [4.4, 6.0, 7.0, 7.8], "rev-vdW-DF2": [3.3, 5.0, 6.2, 7.1], "optB88-vdW": [3.8, 5.5, 6.6, 7.4], "spread": [1.1, 1.0, 0.8, 0.7]}}}]}, "run_times": ["placing of the adsorbate's starts, by geometry alone: 3 s on 4 vCPUs (Intel Xeon).", "relaxations with a learned potential, and not DFT, 2 runs (117 atoms): 2 to 32 s each on one shared H100.", "anneals by molecular dynamics, and relaxations with a learned potential, and not DFT, 4 runs (117 atoms): 34 to 63 s each on one shared H100.", "search for poses with the learned potential PET-MAD-S 1.6.0 and D3 (117 atoms): 1,443 s on 16 vCPUs (AMD EPYC).", "r²SCAN+rVV10 relaxation, with the learned potential PET-MAD choosing the steps, 9 runs (104 to 117 atoms): 129 to 575 s each on 16 vCPUs (AMD EPYC).", "r²SCAN+rVV10 single point, with a search for lower electronic states, 13 runs (104 to 117 atoms): 693 to 2,241 s each on 16 vCPUs (AMD EPYC, Intel Xeon).", "r²SCAN+rVV10 relaxation of a molecule in the DFT code, with the learned potential PET-MAD choosing the steps (13 atoms): 38 s on 8 vCPUs (AMD EPYC).", "r²SCAN+rVV10 single point of a molecule in the DFT code, with a search for lower electronic states (13 atoms): 49 s on 8 vCPUs (AMD EPYC).", "search for the step's paths with the learned potential PET-MAD and D3(BJ), 5 runs (117 atoms): 1,740 to 3,357 s each on 16 vCPUs (AMD EPYC).", "search for the step's paths with the learned potential PET-MAD and D3(BJ) (117 atoms): 3,386 s on 32 vCPUs (AMD EPYC).", "r²SCAN+rVV10 search for saddles and their ends in the DFT code, with the learned potential PET-MAD choosing the steps, 3 runs (117 atoms): 2,734 to 4,324 s each on 16 vCPUs (AMD EPYC).", "rev-vdW-DF2 single point of a molecule in the DFT code, with a search for lower electronic states (13 atoms): 18 s on 8 vCPUs (AMD EPYC).", "optB88-vdW single point of a molecule in the DFT code, with a search for lower electronic states (13 atoms): 19 s on 8 vCPUs (AMD EPYC).", "RPBE single point of a molecule in the DFT code, with a search for lower electronic states (13 atoms): 10 s on 8 vCPUs (AMD EPYC).", "rev-vdW-DF2 single point, with a search for lower electronic states, 3 runs (104 to 117 atoms): 355 to 1,141 s each on 16 vCPUs (AMD EPYC, Intel Xeon).", "optB88-vdW single point, with a search for lower electronic states, 3 runs (104 to 117 atoms): 515 to 604 s each on 16 vCPUs (AMD EPYC, Intel Xeon).", "RPBE single point, with a search for lower electronic states, 3 runs (104 to 117 atoms): 293 to 709 s each on 16 vCPUs (AMD EPYC, Intel Xeon).", "rev-vdW-DF2 single points on 3 structures in the DFT code, with a search for lower electronic states, 2 runs (117 atoms): 1,536 to 1,751 s each on 16 vCPUs (AMD EPYC).", "optB88-vdW single points on 3 structures in the DFT code, with a search for lower electronic states, 2 runs (117 atoms): 1,530 to 1,701 s each on 16 vCPUs (AMD EPYC).", "RPBE single points on 3 structures in the DFT code, with a search for lower electronic states, 2 runs (117 atoms): 1,295 to 1,763 s each on 16 vCPUs (AMD EPYC, Intel Xeon).", "rev-vdW-DF2 single points on 3 structures in the DFT code, with a search for lower electronic states (117 atoms): 1,738 s on 32 vCPUs (Intel Xeon).", "optB88-vdW single points on 3 structures in the DFT code, with a search for lower electronic states (117 atoms): 1,992 s on 32 vCPUs (Intel Xeon).", "RPBE single points on 3 structures in the DFT code, with a search for lower electronic states (117 atoms): 1,183 s on 32 vCPUs (AMD EPYC).", "r²SCAN+rVV10 force constants by finite differences in the DFT code, 6 runs (104 to 117 atoms): 362 to 6,027 s each on 16 vCPUs (AMD EPYC, Intel Xeon).", "r²SCAN+rVV10 force constants by finite differences in the DFT code (13 atoms): 321 s on 8 vCPUs (AMD EPYC)."]}